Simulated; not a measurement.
{"formula": "Ba6In2O", "space_group": "Fm-3m", "property": "electric field gradients and quadrupole couplings", "method": {"name": "r²SCAN", "program": "dft", "known_error": "In our tests on 74 crystals, none a known magnet or with a U, 83 quadrupole couplings lay typically 10% from the measured ones, but small ones can be far off, and in four salts with nearly degenerate d orbitals Fe's Mössbauer splittings were mostly 1.6 to 3 times too large."}, "notes": ["The gradients are for atoms at rest. Vzz is the tensor's principal value of largest size. A coupling is the size of eQVzz/h, for the isotope's tabulated quadrupole moment Q (Stone, IAEA, INDC(NDS)-0833, 2021).", "Spin–orbit coupling is left out, which can move the gradients at and beside In. In our tests it moved some heavy elements' by next to nothing, and Bi's in Bi₂Se₃ by over half.", "The gradients are those of the magnetic state, whose order, uneven filling of the orbitals or slight distortion can give a site a gradient or an asymmetry that the structure's symmetry forbids. Where it makes a site's atoms differ, the largest is given. An NQR line leaves out the hyperfine field of that order, which would split it.", "The remaining notes are on the crystal's structure and ground state.", "r²SCAN can give a metal moments that are too large, or that the real one lacks, and can choose the wrong order."], "caution": "Some of these results are doubtful; see the notes after them.", "values": {"sites": {"Ba": {"Vzz_1e21_V_per_m2": 0.1, "asymmetry": 0.0, "Vzz_axis": "along ⟨100⟩ (towards a neighbouring O)", "isotope": "137Ba", "quadrupole_coupling_size_MHz": 0.594, "highest_NQR_line_MHz": 0.297}, "In": {"Vzz_1e21_V_per_m2": 0.0}, "O": {"Vzz_1e21_V_per_m2": 0.0}}}, "structure": {"cell": {"a": 11.235}, "sites": [["Ba", "24e", 0.24, 0, 0], ["In", "8c", 0.25, 0.25, 0.25], ["O", "4a", 0, 0, 0]], "relaxed_in": "r²SCAN", "starting_structure": "a calculated one from the Alexandria database"}, "ground_state": {"method": "r²SCAN", "program": "dft", "energy_above_hull_meV_per_atom": 57, "magnetic_order": "ferromagnetic", "kind_of_order_is_decided_in_this_method": false}, "notes_on_the_results": {"notes": ["At Ba, a coarser mesh of k-points changes the gradient by 31%.", "Among the atoms of Ba, Vzz lies along 3 different directions.", "The remaining notes are on the crystal's structure and ground state.", "Another structure of this formula, one from Alexandria in space group P2_1/c, lies 32 meV per atom below the crystal.", "The magnetic order is undecided, since no order with opposed spins was tried."]}, "run_times": {"this_property": ["r²SCAN single point with electric field gradients, 2 runs (9 atoms, spin-polarised): 20 s (8×8×8 k-mesh) and 37 s (11×11×11 k-mesh) on 16 vCPUs (AMD EPYC)."]}}